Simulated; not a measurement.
{"material": "monolayer TiS₃ on Ir(111)", "family": "contacts to monolayer semiconductors", "design": {"channel": "TiS3", "contact": "Ir", "face": null}, "system": "monolayer TiS₃ on Ir(111)", "channel": "TiS₃", "contact": "Ir", "contact_structure": "fcc", "contact_face": "(111)", "method": "One unstrained sheet on a slab of the contact, relaxed in r²SCAN+rVV10 by our DFT code, with 0.1 eV of Gaussian smearing, from a structure that the learned potential PET-MAD had chosen and relaxed. The free sheet's HSE06 band edges, with spin–orbit shifts from r²SCAN in VASP, are placed by the electrostatic potential at the sheet's innermost atoms. The values are the cells' weighted mean.", "check_against_measurements": {"summary": "Against published spectra of 18 monolayers on clean conductors (such as those of Bruix et al.), hole barriers were 0.20 eV off (root mean square, and 0.64 at worst), and the change from one channel to another 0.13 eV off, while three monolayer transistors' electron barriers (Xing et al. and Liu et al.) were 0.16 to 0.63 eV under the calculated ones. The change from one contact to another is much less sure: in those spectra it was 0.23 eV off, no better than predicting no change (0.20), and in devices, mostly of thicker flakes that were calculated as one sheet, it was 0.34 eV off against 0.42, a gain that rests on one laboratory's series, with only 5 of 14 large calculated changes measured at half their size or more. One more measured contact gave no result, as its relaxation didn't settle. A later comparison, with one spectrum each of MoSSe, WSSe, PtTe₂, phosphorene, arsenene and PbI₂ (such as that of Sakano et al.), was worse: their hole barriers were 0.38 eV off (0.73 for phosphorene), and a change of channel 0.41 eV, against 0.73 for predicting none. Beyond those, only the dichalcogenides of Mo and W, PtSe₂, InSe and GaSe were compared. The other properties, the metallic compounds and most of the other contacts weren't.", "properties": {"electron barrier": {"bar": "missed, with an error of 0.23 eV in a change of contact in spectra, against 0.20 for predicting no change, though it met the bar in devices and, over all the spectra, for a change of channel", "least_change_taken_as_resolved": "0.45 eV"}, "hole barrier": {"bar": "missed, with an error of 0.23 eV in a change of contact in spectra, against 0.20 for predicting no change, though it met the bar in devices and, over all the spectra, for a change of channel", "least_change_taken_as_resolved": "0.45 eV"}}, "failed": {"a barrier's change between two contacts, against spectra": "an error in a change of 0.23 eV, against a bar of 0.40 and 0.20 for predicting no change, though it beat that against devices"}}, "limits": "This is an ideal, clean and static contact to an undoped sheet, unlike a metal that is evaporated straight onto one. The free sheet's edges are moved rigidly, which leaves out the contact's screening of the gap and the mixing of their states. Barriers read from transistors can be far lower. Only pure Fe, Co and Ni have spin, and no charge density wave is looked for, though a contact's free top layer can relax into one. The sheet can shift one thin slab's work function by up to about 0.3 eV.", "caution": "Some of these results are doubtful; see the notes after them.", "definitions": "The electron barrier is the sheet's conduction edge less the Fermi level, and the hole barrier the Fermi level less its valence edge. The spacing is between the two facing planes of atoms. The work of separation parts the two without letting either relax.", "free_sheet": {"structure": "ZrSe₃ type", "lattice_A": [3.401, 5.006], "ionisation_energy_eV": 5.817, "electron_affinity_eV": 4.702}, "values": {"electron_barrier_eV": 0.168, "hole_barrier_eV": 0.947, "work_function_of_slab_underside_eV": 5.619, "vacuum_level_change_on_adding_sheet_eV": -0.67, "rigid_work_of_separation_J_per_m2": 2.633, "spacing_between_outer_planes_A": 2.195}, "cells": [{"contact_thickness": "4 planes", "contact_strains": [0.0319, -0.0276], "area_A2": 153.23, "weight": 0.5, "values": {"electron_barrier_eV": 0.172, "hole_barrier_eV": 0.943, "work_function_of_slab_underside_eV": 5.609, "vacuum_level_change_on_adding_sheet_eV": -0.656, "rigid_work_of_separation_J_per_m2": 2.558, "spacing_between_outer_planes_A": 2.184}, "largest_force_eV_per_A": 0.033, "structure_from_learned_potential": {"cell_A": [[3.401, 10.012, 0.0], [-13.604, 5.006, 0.0], [0.0, 0.0, 28.587]], "symbols": ["Ti", "Ti", "S", "S", "S", "S", "S", "S", "Ti", "Ti", "S", "S", "S", "S", "S", "S", "Ti", "Ti", "S", "S", "S", "S", "S", "S", "Ti", "Ti", "S", "S", "S", "S", "S", "S", "Ti", "Ti", "S", "S", "S", "S", "S", "S", "Ti", "Ti", "S", "S", "S", "S", "S", "S", "Ti", "Ti", "S", "S", "S", "S", "S", "S", "Ti", "Ti", "S", "S", "S", "S", "S", "S", "Ti", "Ti", "S", "S", "S", "S", "S", "S", "Ir", "Ir", "Ir", "Ir", "Ir", "Ir", "Ir", "Ir", "Ir", "Ir", "Ir", "Ir", "Ir", "Ir", "Ir", "Ir", "Ir", "Ir", "Ir", "Ir", "Ir", "Ir", "Ir", "Ir", "Ir", "Ir", "Ir", "Ir", "Ir", "Ir", "Ir", "Ir", "Ir", "Ir", "Ir", "Ir", "Ir", "Ir", "Ir", "Ir", "Ir", "Ir", "Ir", "Ir", "Ir", "Ir", "Ir", "Ir", "Ir", "Ir", "Ir", "Ir", "Ir", "Ir", "Ir", "Ir", "Ir", "Ir", "Ir", "Ir", "Ir", "Ir", "Ir", "Ir", "Ir", "Ir", "Ir", "Ir", "Ir", "Ir", "Ir", "Ir", "Ir", "Ir", "Ir", "Ir", "Ir", "Ir", "Ir", "Ir", "Ir", "Ir", "Ir", "Ir", "Ir", "Ir", "Ir", "Ir", "Ir", "Ir", "Ir", "Ir", "Ir", "Ir", "Ir", "Ir"], "positions_A": [[-13.264, 13.867, 20.036], [-11.468, 16.217, 17.353], [-13.193, 14.826, 15.93], [-11.547, 14.852, 21.563], [-13.005, 17.344, 15.852], [-11.525, 17.843, 21.587], [-13.189, 16.307, 19.126], [-11.538, 13.809, 18.322], [-13.203, 18.836, 20.052], [-11.538, 20.999, 17.325], [-13.224, 19.54, 15.857], [-11.529, 19.88, 21.55], [-13.221, 22.041, 15.897], [-11.582, 22.882, 21.471], [-13.186, 21.273, 19.08], [-11.47, 18.732, 18.3], [-9.828, 13.866, 20.087], [-8.171, 16.42, 17.428], [-9.95, 14.989, 15.889], [-8.088, 14.91, 21.529], [-9.709, 17.494, 15.932], [-8.081, 17.858, 21.581], [-9.837, 16.336, 19.19], [-8.148, 13.95, 18.272], [-9.798, 18.862, 20.106], [-8.095, 21.336, 17.347], [-9.625, 20.021, 15.826], [-8.092, 19.896, 21.576], [-9.976, 22.218, 15.899], [-8.165, 22.83, 21.532], [-9.852, 21.32, 19.093], [-8.105, 18.884, 18.345], [-6.394, 13.918, 20.002], [-4.698, 16.581, 17.188], [-6.618, 15.482, 15.833], [-4.687, 14.91, 21.484], [-6.526, 17.671, 15.92], [-4.638, 17.861, 21.49], [-6.344, 16.436, 19.07], [-4.677, 13.95, 18.198], [-6.382, 18.885, 20.08], [-4.739, 21.617, 17.287], [-6.249, 20.253, 15.946], [-4.666, 19.898, 21.529], [-6.673, 22.762, 15.827], [-4.69, 22.887, 21.531], [-6.397, 21.408, 19.112], [-4.725, 18.95, 18.279], [-3.039, 8.962, 19.951], [-1.122, 11.215, 17.291], [-3.4, 9.513, 15.27], [-1.354, 9.904, 21.501], [-2.98, 12.257, 15.747], [-1.322, 12.849, 21.534], [-2.971, 11.38, 19.001], [-1.353, 8.862, 18.201], [-3.005, 13.866, 19.976], [-1.179, 15.915, 17.345], [-2.902, 15.47, 15.62], [-1.323, 14.889, 21.466], [-3.332, 18.23, 15.764], [-1.292, 17.899, 21.42], [-2.954, 16.395, 18.943], [-1.306, 13.685, 18.22], [-2.972, 18.934, 19.966], [-1.399, 21.516, 17.382], [-3.1, 20.476, 15.89], [-1.315, 19.938, 21.494], [-2.871, 22.896, 15.917], [-1.293, 22.886, 21.463], [-3.06, 21.487, 19.098], [-1.318, 19.018, 18.175], [-9.077, 3.257, 13.653], [-10.834, 5.37, 13.598], [-4.514, 1.7, 13.494], [-6.38, 3.768, 13.952], [-8.195, 5.79, 13.489], [-10.042, 7.89, 13.596], [0.027, 0.017, 13.576], [-1.89, 2.13, 13.602], [-3.652, 4.232, 13.594], [-5.508, 6.234, 13.529], [-7.338, 8.296, 13.562], [-9.257, 10.406, 13.635], [0.827, 2.496, 13.614], [-0.97, 4.6, 13.501], [-2.811, 6.713, 13.587], [-4.657, 8.732, 13.515], [-6.54, 10.785, 13.583], [-8.316, 12.885, 13.499], [1.668, 5.0, 13.581], [-0.096, 7.146, 13.583], [-1.926, 9.186, 13.542], [-3.81, 11.276, 13.723], [-10.975, 12.512, 13.606], [0.697, 9.653, 13.619], [-6.849, 12.376, 11.355], [-12.093, 4.45, 11.355], [-2.315, 10.707, 11.355], [-7.558, 2.781, 11.355], [-9.4, 4.867, 11.355], [-11.242, 6.953, 11.355], [2.22, 9.039, 11.355], [-3.023, 1.112, 11.355], [-4.865, 3.198, 11.355], [-6.708, 5.284, 11.355], [-8.55, 7.37, 11.355], [-10.392, 9.456, 11.355], [-0.331, 1.53, 11.355], [-2.173, 3.615, 11.355], [-4.015, 5.701, 11.355], [-5.857, 7.787, 11.355], [-7.7, 9.873, 11.355], [-9.542, 11.959, 11.355], [0.52, 4.033, 11.355], [-1.323, 6.118, 11.355], [-3.165, 8.204, 11.355], [-5.007, 10.29, 11.355], [1.37, 6.536, 11.355], [-0.472, 8.621, 11.355], [-8.03, 11.402, 9.169], [-9.872, 13.488, 9.169], [-3.496, 9.734, 9.169], [-5.338, 11.82, 9.169], [-10.581, 3.894, 9.169], [-12.423, 5.979, 9.169], [1.039, 8.065, 9.169], [-0.803, 10.151, 9.169], [-6.046, 2.225, 9.169], [-7.889, 4.311, 9.169], [-9.731, 6.396, 9.169], [-11.573, 8.482, 9.169], [-1.512, 0.556, 9.169], [-3.354, 2.642, 9.169], [-5.196, 4.728, 9.169], [-7.038, 6.814, 9.169], [-8.88, 8.9, 9.169], [-10.723, 10.985, 9.169], [-0.661, 3.059, 9.169], [-2.504, 5.145, 9.169], [-4.346, 7.231, 9.169], [-6.188, 9.317, 9.169], [0.189, 5.562, 9.169], [-1.653, 7.648, 9.169], [-9.211, 10.429, 7.0], [-11.053, 12.515, 7.0], [-4.676, 8.76, 7.0], [-6.519, 10.846, 7.0], [-8.361, 12.932, 7.0], [0.0, 0.0, 7.0], [-0.142, 7.092, 7.0], [-1.984, 9.178, 7.0], [-3.826, 11.264, 7.0], [-5.668, 13.349, 7.0], [-10.912, 5.423, 7.0], [0.85, 2.503, 7.0], [0.709, 9.595, 7.0], [-1.134, 11.681, 7.0], [-6.377, 3.754, 7.0], [-8.219, 5.84, 7.0], [-10.062, 7.926, 7.0], [1.7, 5.006, 7.0], [-1.842, 2.086, 7.0], [-3.684, 4.172, 7.0], [-5.527, 6.258, 7.0], [-7.369, 8.343, 7.0], [-0.992, 4.589, 7.0], [-2.834, 6.675, 7.0]]}, "structure_after_dft": {"cell_A": [[3.401, 10.012, 0.0], [-13.604, 5.006, 0.0], [0.0, 0.0, 28.587]], "symbols": ["Ti", "Ti", "S", "S", "S", "S", "S", "S", "Ti", "Ti", "S", "S", "S", "S", "S", "S", "Ti", "Ti", "S", "S", "S", "S", "S", "S", "Ti", "Ti", "S", "S", "S", "S", "S", "S", "Ti", "Ti", "S", "S", "S", "S", "S", "S", "Ti", "Ti", "S", "S", "S", "S", "S", "S", "Ti", "Ti", "S", "S", "S", "S", "S", "S", "Ti", "Ti", "S", "S", "S", "S", "S", "S", "Ti", "Ti", "S", "S", "S", "S", "S", "S", "Ir", "Ir", "Ir", "Ir", "Ir", "Ir", "Ir", "Ir", "Ir", "Ir", "Ir", "Ir", "Ir", "Ir", "Ir", "Ir", "Ir", "Ir", "Ir", "Ir", "Ir", "Ir", "Ir", "Ir", "Ir", "Ir", "Ir", "Ir", "Ir", "Ir", "Ir", "Ir", "Ir", "Ir", "Ir", "Ir", "Ir", "Ir", "Ir", "Ir", "Ir", "Ir", "Ir", "Ir", "Ir", "Ir", "Ir", "Ir", "Ir", "Ir", "Ir", "Ir", "Ir", "Ir", "Ir", "Ir", "Ir", "Ir", "Ir", "Ir", "Ir", "Ir", "Ir", "Ir", "Ir", "Ir", "Ir", "Ir", "Ir", "Ir", "Ir", "Ir", "Ir", "Ir", "Ir", "Ir", "Ir", "Ir", "Ir", "Ir", "Ir", "Ir", "Ir", "Ir", "Ir", "Ir", "Ir", "Ir", "Ir", "Ir", "Ir", "Ir", "Ir", "Ir", "Ir", "Ir"], "positions_A": [[-12.94, 13.925, 19.965], [-11.132, 16.253, 17.354], [-12.997, 14.889, 15.93], [-11.213, 14.95, 21.46], [-12.571, 17.358, 15.822], [-11.215, 17.909, 21.522], [-12.908, 16.394, 19.056], [-11.206, 13.869, 18.245], [-12.891, 18.925, 19.997], [-11.259, 21.152, 17.371], [-12.488, 19.502, 15.481], [-11.215, 19.949, 21.516], [-13.017, 22.127, 15.975], [-11.242, 22.956, 21.453], [-12.871, 21.402, 19.151], [-11.174, 18.854, 18.258], [-9.479, 13.943, 20.009], [-7.82, 16.424, 17.318], [-9.63, 15.078, 15.862], [-7.724, 14.975, 21.424], [-9.46, 17.55, 15.954], [-7.787, 17.935, 21.547], [-9.479, 16.424, 19.12], [-7.808, 14.006, 18.174], [-9.484, 18.949, 20.05], [-7.73, 21.472, 17.316], [-9.205, 20.181, 15.896], [-7.799, 19.977, 21.556], [-9.734, 22.278, 15.879], [-7.808, 22.926, 21.483], [-9.509, 21.417, 19.068], [-7.79, 18.964, 18.319], [-6.021, 13.982, 19.857], [-4.389, 16.678, 17.183], [-6.105, 15.53, 15.652], [-4.347, 14.97, 21.381], [-6.296, 17.756, 15.914], [-4.37, 17.993, 21.518], [-6.062, 16.5, 19.017], [-4.312, 14.064, 18.07], [-6.092, 18.982, 20.049], [-4.439, 21.639, 17.308], [-6.018, 20.287, 15.967], [-4.377, 20.034, 21.519], [-6.185, 22.881, 15.715], [-4.303, 22.951, 21.401], [-6.078, 21.487, 19.106], [-4.42, 19.044, 18.27], [-2.71, 8.969, 19.928], [-0.864, 11.384, 17.206], [-3.366, 9.631, 15.298], [-1.016, 9.977, 21.442], [-2.445, 12.395, 15.527], [-1.032, 12.91, 21.4], [-2.682, 11.434, 18.861], [-1.051, 8.905, 18.171], [-2.671, 13.974, 19.84], [-1.052, 16.442, 17.546], [-2.518, 15.614, 15.863], [-1.019, 14.949, 21.423], [-3.084, 18.323, 15.702], [-0.996, 17.986, 21.452], [-2.798, 16.559, 19.095], [-0.905, 13.948, 18.102], [-2.7, 19.029, 19.986], [-0.904, 21.404, 16.981], [-2.944, 20.487, 15.86], [-0.978, 20.027, 21.447], [-2.507, 22.941, 15.907], [-0.947, 22.946, 21.319], [-2.611, 21.527, 18.921], [-1.036, 18.949, 18.158], [-9.061, 3.258, 13.632], [-10.854, 5.394, 13.582], [-4.522, 1.69, 13.586], [-6.353, 3.752, 13.594], [-8.215, 5.794, 13.59], [-10.015, 7.922, 13.6], [0.06, 0.037, 13.586], [-1.837, 2.077, 13.57], [-3.672, 4.209, 13.582], [-5.521, 6.22, 13.61], [-7.313, 8.29, 13.574], [-9.237, 10.417, 13.635], [0.872, 2.519, 13.626], [-0.99, 4.582, 13.586], [-2.822, 6.725, 13.664], [-4.646, 8.702, 13.602], [-6.528, 10.809, 13.59], [-8.357, 12.909, 13.602], [1.65, 5.033, 13.623], [-0.08, 7.136, 13.598], [-1.91, 9.188, 13.569], [-3.844, 11.27, 13.701], [-10.99, 12.516, 13.593], [0.708, 9.651, 13.626], [-6.849, 12.376, 11.404], [-12.093, 4.45, 11.404], [-2.315, 10.707, 11.404], [-7.558, 2.781, 11.404], [-9.4, 4.867, 11.404], [-11.242, 6.953, 11.404], [2.22, 9.039, 11.404], [-3.023, 1.112, 11.404], [-4.865, 3.198, 11.404], [-6.708, 5.284, 11.404], [-8.55, 7.37, 11.404], [-10.392, 9.456, 11.404], [-0.331, 1.53, 11.404], [-2.173, 3.615, 11.404], [-4.015, 5.701, 11.404], [-5.857, 7.787, 11.404], [-7.7, 9.873, 11.404], [-9.542, 11.959, 11.404], [0.52, 4.033, 11.404], [-1.323, 6.118, 11.404], [-3.165, 8.204, 11.404], [-5.007, 10.29, 11.404], [1.37, 6.536, 11.404], [-0.472, 8.621, 11.404], [-8.03, 11.402, 9.212], [-9.872, 13.488, 9.212], [-3.496, 9.734, 9.212], [-5.338, 11.82, 9.212], [-10.581, 3.894, 9.212], [-12.423, 5.979, 9.212], [1.039, 8.065, 9.212], [-0.803, 10.151, 9.212], [-6.046, 2.225, 9.212], [-7.889, 4.311, 9.212], [-9.731, 6.396, 9.212], [-11.573, 8.482, 9.212], [-1.512, 0.556, 9.212], [-3.354, 2.642, 9.212], [-5.196, 4.728, 9.212], [-7.038, 6.814, 9.212], [-8.88, 8.9, 9.212], [-10.723, 10.985, 9.212], [-0.661, 3.059, 9.212], [-2.504, 5.145, 9.212], [-4.346, 7.231, 9.212], [-6.188, 9.317, 9.212], [0.189, 5.562, 9.212], [-1.653, 7.648, 9.212], [-9.211, 10.429, 7.045], [-11.053, 12.515, 7.045], [-4.676, 8.76, 7.045], [-6.519, 10.846, 7.045], [-8.361, 12.932, 7.045], [0.0, 0.0, 7.045], [-0.142, 7.092, 7.045], [-1.984, 9.178, 7.045], [-3.826, 11.264, 7.045], [-5.668, 13.349, 7.045], [-10.912, 5.423, 7.045], [0.85, 2.503, 7.045], [0.709, 9.595, 7.045], [-1.134, 11.681, 7.045], [-6.377, 3.754, 7.045], [-8.219, 5.84, 7.045], [-10.062, 7.926, 7.045], [1.7, 5.006, 7.045], [-1.842, 2.086, 7.045], [-3.684, 4.172, 7.045], [-5.527, 6.258, 7.045], [-7.369, 8.343, 7.045], [-0.992, 4.589, 7.045], [-2.834, 6.675, 7.045]]}}, {"contact_thickness": "5 planes", "contact_strains": [0.0319, -0.0276], "area_A2": 153.23, "weight": 0.5, "values": {"electron_barrier_eV": 0.164, "hole_barrier_eV": 0.951, "work_function_of_slab_underside_eV": 5.629, "vacuum_level_change_on_adding_sheet_eV": -0.684, "rigid_work_of_separation_J_per_m2": 2.709, "spacing_between_outer_planes_A": 2.206}, "largest_force_eV_per_A": 0.028, "structure_from_learned_potential": {"cell_A": [[3.401, 10.012, 0.0], [-13.604, 5.006, 0.0], [0.0, 0.0, 30.84]], "symbols": ["Ti", "Ti", "S", "S", "S", "S", "S", "S", "Ti", "Ti", "S", "S", "S", "S", "S", "S", "Ti", "Ti", "S", "S", "S", "S", "S", "S", "Ti", "Ti", "S", "S", "S", "S", "S", "S", "Ti", "Ti", "S", "S", "S", "S", "S", "S", "Ti", "Ti", "S", "S", "S", "S", "S", "S", "Ti", "Ti", "S", "S", "S", "S", "S", "S", "Ti", "Ti", "S", "S", "S", "S", "S", "S", "Ti", "Ti", "S", "S", "S", "S", "S", "S", "Ir", "Ir", "Ir", "Ir", "Ir", "Ir", "Ir", "Ir", "Ir", "Ir", "Ir", "Ir", "Ir", "Ir", "Ir", "Ir", "Ir", "Ir", "Ir", "Ir", "Ir", "Ir", "Ir", "Ir", "Ir", "Ir", "Ir", "Ir", "Ir", "Ir", "Ir", "Ir", "Ir", "Ir", "Ir", "Ir", "Ir", "Ir", "Ir", "Ir", "Ir", "Ir", "Ir", "Ir", "Ir", "Ir", "Ir", "Ir", "Ir", "Ir", "Ir", "Ir", "Ir", "Ir", "Ir", "Ir", "Ir", "Ir", "Ir", "Ir", "Ir", "Ir", "Ir", "Ir", "Ir", "Ir", "Ir", "Ir", "Ir", "Ir", "Ir", "Ir", "Ir", "Ir", "Ir", "Ir", "Ir", "Ir", "Ir", "Ir", "Ir", "Ir", "Ir", "Ir", "Ir", "Ir", "Ir", "Ir", "Ir", "Ir", "Ir", "Ir", "Ir", "Ir", "Ir", "Ir", "Ir", "Ir", "Ir", "Ir", "Ir", "Ir", "Ir", "Ir", "Ir", "Ir", "Ir", "Ir", "Ir", "Ir", "Ir", "Ir", "Ir", "Ir", "Ir", "Ir", "Ir", "Ir", "Ir", "Ir"], "positions_A": [[-7.505, 13.877, 22.282], [-5.89, 16.623, 19.607], [-7.499, 15.309, 18.185], [-5.812, 14.957, 23.76], [-7.418, 17.841, 18.07], [-5.749, 17.868, 23.694], [-7.524, 16.396, 21.362], [-5.781, 13.938, 20.502], [-7.499, 18.881, 22.278], [-5.929, 21.379, 19.544], [-7.602, 20.032, 18.057], [-5.786, 19.901, 23.733], [-7.61, 22.535, 18.184], [-5.81, 22.841, 23.766], [-7.545, 21.376, 21.346], [-5.808, 18.977, 20.486], [-4.109, 13.915, 22.305], [-2.258, 16.295, 19.328], [-4.323, 15.652, 18.041], [-2.403, 14.95, 23.739], [-3.986, 17.782, 18.181], [-2.384, 17.851, 23.68], [-4.023, 16.453, 21.201], [-2.46, 13.814, 20.473], [-4.052, 18.915, 22.198], [-2.288, 21.605, 19.667], [-3.813, 20.595, 18.047], [-2.419, 19.888, 23.773], [-4.37, 22.671, 18.138], [-2.413, 22.928, 23.811], [-4.107, 21.425, 21.289], [-2.311, 18.981, 20.452], [-0.726, 13.854, 22.268], [0.984, 16.089, 19.371], [-0.648, 14.69, 18.149], [0.978, 14.896, 23.729], [-0.792, 17.378, 17.636], [0.966, 17.809, 23.73], [-0.686, 16.307, 21.17], [0.972, 13.722, 20.524], [-0.688, 18.924, 22.263], [1.017, 21.331, 19.936], [-0.517, 20.443, 18.346], [0.992, 19.843, 23.84], [-0.933, 23.058, 17.55], [0.993, 22.931, 23.82], [-0.75, 21.448, 21.514], [1.031, 18.891, 20.5], [2.681, 8.85, 22.306], [4.422, 11.424, 19.54], [2.834, 10.134, 18.155], [4.398, 9.856, 23.796], [2.476, 12.3, 18.07], [4.411, 12.842, 23.776], [2.734, 11.337, 21.386], [4.378, 8.878, 20.548], [2.684, 13.84, 22.284], [4.385, 16.174, 19.561], [2.612, 14.766, 18.129], [4.393, 14.878, 23.755], [2.817, 17.224, 18.046], [4.364, 17.796, 23.768], [2.63, 16.27, 21.257], [4.384, 13.808, 20.503], [2.682, 18.867, 22.317], [4.427, 21.225, 19.703], [2.768, 19.399, 17.702], [4.404, 19.835, 23.836], [2.533, 21.988, 18.241], [4.391, 22.871, 23.8], [2.782, 21.323, 21.516], [4.36, 18.851, 20.524], [-9.074, 3.329, 15.745], [-10.912, 5.381, 15.85], [-4.485, 1.757, 15.904], [-6.342, 3.722, 15.749], [-8.189, 5.807, 15.776], [-10.07, 7.879, 15.829], [-0.036, 0.003, 15.84], [-1.786, 2.117, 15.813], [-3.698, 4.251, 15.887], [-5.507, 6.254, 15.764], [-7.381, 8.262, 15.914], [-9.18, 10.38, 15.719], [0.882, 2.48, 15.717], [-0.984, 4.637, 15.822], [-2.803, 6.698, 15.766], [-4.667, 8.793, 15.768], [-6.534, 10.778, 15.805], [-8.317, 12.888, 15.852], [1.761, 4.998, 15.812], [-0.132, 7.072, 15.769], [-1.974, 9.237, 15.789], [-3.824, 11.224, 16.146], [-11.03, 12.516, 15.848], [0.704, 9.6, 15.811], [-6.849, 12.376, 13.594], [-12.093, 4.45, 13.594], [-2.315, 10.707, 13.594], [-7.558, 2.781, 13.594], [-9.4, 4.867, 13.594], [-11.242, 6.953, 13.594], [2.22, 9.039, 13.594], [-3.023, 1.112, 13.594], [-4.865, 3.198, 13.594], [-6.708, 5.284, 13.594], [-8.55, 7.37, 13.594], [-10.392, 9.456, 13.594], [-0.331, 1.53, 13.594], [-2.173, 3.615, 13.594], [-4.015, 5.701, 13.594], [-5.857, 7.787, 13.594], [-7.7, 9.873, 13.594], [-9.542, 11.959, 13.594], [0.52, 4.033, 13.594], [-1.323, 6.118, 13.594], [-3.165, 8.204, 13.594], [-5.007, 10.29, 13.594], [1.37, 6.536, 13.594], [-0.472, 8.621, 13.594], [-8.03, 11.402, 11.371], [-9.872, 13.488, 11.371], [-3.496, 9.734, 11.371], [-5.338, 11.82, 11.371], [-10.581, 3.894, 11.371], [-12.423, 5.979, 11.371], [1.039, 8.065, 11.371], [-0.803, 10.151, 11.371], [-6.046, 2.225, 11.371], [-7.889, 4.311, 11.371], [-9.731, 6.396, 11.371], [-11.573, 8.482, 11.371], [-1.512, 0.556, 11.371], [-3.354, 2.642, 11.371], [-5.196, 4.728, 11.371], [-7.038, 6.814, 11.371], [-8.88, 8.9, 11.371], [-10.723, 10.985, 11.371], [-0.661, 3.059, 11.371], [-2.504, 5.145, 11.371], [-4.346, 7.231, 11.371], [-6.188, 9.317, 11.371], [0.189, 5.562, 11.371], [-1.653, 7.648, 11.371], [-9.211, 10.429, 9.163], [-11.053, 12.515, 9.163], [-4.676, 8.76, 9.163], [-6.519, 10.846, 9.163], [-8.361, 12.932, 9.163], [0.0, 0.0, 9.163], [-0.142, 7.092, 9.163], [-1.984, 9.178, 9.163], [-3.826, 11.264, 9.163], [-5.668, 13.349, 9.163], [-10.912, 5.423, 9.163], [0.85, 2.503, 9.163], [0.709, 9.595, 9.163], [-1.134, 11.681, 9.163], [-6.377, 3.754, 9.163], [-8.219, 5.84, 9.163], [-10.062, 7.926, 9.163], [1.7, 5.006, 9.163], [-1.842, 2.086, 9.163], [-3.684, 4.172, 9.163], [-5.527, 6.258, 9.163], [-7.369, 8.343, 9.163], [-0.992, 4.589, 9.163], [-2.834, 6.675, 9.163], [-10.392, 9.456, 7.0], [1.37, 6.536, 7.0], [-5.857, 7.787, 7.0], [-7.7, 9.873, 7.0], [-9.542, 11.959, 7.0], [2.22, 9.039, 7.0], [-1.323, 6.118, 7.0], [-3.165, 8.204, 7.0], [-5.007, 10.29, 7.0], [-6.849, 12.376, 7.0], [-12.093, 4.45, 7.0], [-0.331, 1.53, 7.0], [-0.472, 8.621, 7.0], [-2.315, 10.707, 7.0], [-7.558, 2.781, 7.0], [-9.4, 4.867, 7.0], [-11.242, 6.953, 7.0], [0.52, 4.033, 7.0], [-3.023, 1.112, 7.0], [-4.865, 3.198, 7.0], [-6.708, 5.284, 7.0], [-8.55, 7.37, 7.0], [-2.173, 3.615, 7.0], [-4.015, 5.701, 7.0]]}, "structure_after_dft": {"cell_A": [[3.401, 10.012, 0.0], [-13.604, 5.006, 0.0], [0.0, 0.0, 30.84]], "symbols": ["Ti", "Ti", "S", "S", "S", "S", "S", "S", "Ti", "Ti", "S", "S", "S", "S", "S", "S", "Ti", "Ti", "S", "S", "S", "S", "S", "S", "Ti", "Ti", "S", "S", "S", "S", "S", "S", "Ti", "Ti", "S", "S", "S", "S", "S", "S", "Ti", "Ti", "S", "S", "S", "S", "S", "S", "Ti", "Ti", "S", "S", "S", "S", "S", "S", "Ti", "Ti", "S", "S", "S", "S", "S", "S", "Ti", "Ti", "S", "S", "S", "S", "S", "S", "Ir", "Ir", "Ir", "Ir", "Ir", "Ir", "Ir", "Ir", "Ir", "Ir", "Ir", "Ir", "Ir", "Ir", "Ir", "Ir", "Ir", "Ir", "Ir", "Ir", "Ir", "Ir", "Ir", "Ir", "Ir", "Ir", "Ir", "Ir", "Ir", "Ir", "Ir", "Ir", "Ir", "Ir", "Ir", "Ir", "Ir", "Ir", "Ir", "Ir", "Ir", "Ir", "Ir", "Ir", "Ir", "Ir", "Ir", "Ir", "Ir", "Ir", "Ir", "Ir", "Ir", "Ir", "Ir", "Ir", "Ir", "Ir", "Ir", "Ir", "Ir", "Ir", "Ir", "Ir", "Ir", "Ir", "Ir", "Ir", "Ir", "Ir", "Ir", "Ir", "Ir", "Ir", "Ir", "Ir", "Ir", "Ir", "Ir", "Ir", "Ir", "Ir", "Ir", "Ir", "Ir", "Ir", "Ir", "Ir", "Ir", "Ir", "Ir", "Ir", "Ir", "Ir", "Ir", "Ir", "Ir", "Ir", "Ir", "Ir", "Ir", "Ir", "Ir", "Ir", "Ir", "Ir", "Ir", "Ir", "Ir", "Ir", "Ir", "Ir", "Ir", "Ir", "Ir", "Ir", "Ir", "Ir", "Ir", "Ir"], "positions_A": [[-7.537, 13.829, 22.221], [-5.86, 16.614, 19.546], [-7.498, 15.325, 18.145], [-5.841, 14.893, 23.694], [-7.442, 17.787, 18.05], [-5.795, 17.816, 23.644], [-7.531, 16.369, 21.284], [-5.823, 13.861, 20.44], [-7.53, 18.849, 22.222], [-5.849, 21.373, 19.452], [-7.65, 20.068, 18.058], [-5.8, 19.853, 23.707], [-7.592, 22.53, 18.152], [-5.84, 22.817, 23.728], [-7.524, 21.341, 21.298], [-5.83, 18.953, 20.444], [-4.156, 13.832, 22.229], [-2.379, 16.401, 19.254], [-4.34, 15.495, 18.064], [-2.445, 14.857, 23.676], [-4.007, 18.047, 18.105], [-2.416, 17.785, 23.644], [-4.065, 16.415, 21.173], [-2.51, 13.759, 20.421], [-4.086, 18.854, 22.165], [-2.454, 21.518, 19.579], [-3.936, 20.372, 18.07], [-2.4, 19.823, 23.686], [-4.342, 22.767, 18.124], [-2.457, 22.864, 23.754], [-4.148, 21.374, 21.291], [-2.358, 18.898, 20.397], [-0.774, 13.776, 22.188], [0.885, 16.099, 19.286], [-0.733, 14.627, 18.112], [0.92, 14.825, 23.673], [-0.844, 17.354, 17.562], [0.945, 17.742, 23.668], [-0.753, 16.272, 21.115], [0.925, 13.689, 20.465], [-0.716, 18.808, 22.162], [0.931, 21.316, 19.876], [-0.604, 20.47, 18.251], [0.962, 19.781, 23.703], [-0.84, 23.129, 17.534], [0.946, 22.829, 23.735], [-0.832, 21.376, 21.424], [0.986, 18.806, 20.368], [2.663, 8.807, 22.24], [4.371, 11.396, 19.49], [2.848, 10.06, 18.129], [4.368, 9.837, 23.731], [2.428, 12.333, 18.06], [4.372, 12.804, 23.716], [2.689, 11.297, 21.324], [4.36, 8.845, 20.501], [2.636, 13.79, 22.221], [4.392, 16.187, 19.578], [2.578, 14.759, 18.114], [4.348, 14.842, 23.694], [2.824, 17.232, 18.057], [4.345, 17.742, 23.692], [2.574, 16.237, 21.202], [4.35, 13.785, 20.46], [2.646, 18.76, 22.207], [4.404, 21.166, 19.615], [2.799, 19.454, 17.693], [4.349, 19.779, 23.74], [2.49, 22.027, 18.193], [4.336, 22.8, 23.725], [2.722, 21.239, 21.41], [4.35, 18.78, 20.454], [-9.051, 3.317, 15.763], [-10.908, 5.388, 15.837], [-4.488, 1.75, 15.885], [-6.336, 3.735, 15.752], [-8.18, 5.813, 15.799], [-10.073, 7.884, 15.826], [-0.036, 0.013, 15.841], [-1.766, 2.106, 15.826], [-3.689, 4.238, 15.853], [-5.509, 6.257, 15.811], [-7.371, 8.275, 15.819], [-9.196, 10.397, 15.744], [0.886, 2.493, 15.741], [-0.966, 4.628, 15.822], [-2.786, 6.696, 15.798], [-4.664, 8.785, 15.775], [-6.554, 10.781, 15.844], [-8.28, 12.875, 15.856], [1.769, 4.998, 15.824], [-0.124, 7.073, 15.79], [-1.962, 9.222, 15.804], [-3.834, 11.227, 16.042], [-11.012, 12.517, 15.834], [0.715, 9.588, 15.808], [-6.849, 12.376, 13.618], [-12.093, 4.45, 13.618], [-2.315, 10.707, 13.618], [-7.558, 2.781, 13.618], [-9.4, 4.867, 13.618], [-11.242, 6.953, 13.618], [2.22, 9.039, 13.618], [-3.023, 1.112, 13.618], [-4.865, 3.198, 13.618], [-6.708, 5.284, 13.618], [-8.55, 7.37, 13.618], [-10.392, 9.456, 13.618], [-0.331, 1.53, 13.618], [-2.173, 3.615, 13.618], [-4.015, 5.701, 13.618], [-5.857, 7.787, 13.618], [-7.7, 9.873, 13.618], [-9.542, 11.959, 13.618], [0.52, 4.033, 13.618], [-1.323, 6.118, 13.618], [-3.165, 8.204, 13.618], [-5.007, 10.29, 13.618], [1.37, 6.536, 13.618], [-0.472, 8.621, 13.618], [-8.03, 11.402, 11.409], [-9.872, 13.488, 11.409], [-3.496, 9.734, 11.409], [-5.338, 11.82, 11.409], [-10.581, 3.894, 11.409], [-12.423, 5.979, 11.409], [1.039, 8.065, 11.409], [-0.803, 10.151, 11.409], [-6.046, 2.225, 11.409], [-7.889, 4.311, 11.409], [-9.731, 6.396, 11.409], [-11.573, 8.482, 11.409], [-1.512, 0.556, 11.409], [-3.354, 2.642, 11.409], [-5.196, 4.728, 11.409], [-7.038, 6.814, 11.409], [-8.88, 8.9, 11.409], [-10.723, 10.985, 11.409], [-0.661, 3.059, 11.409], [-2.504, 5.145, 11.409], [-4.346, 7.231, 11.409], [-6.188, 9.317, 11.409], [0.189, 5.562, 11.409], [-1.653, 7.648, 11.409], [-9.211, 10.429, 9.207], [-11.053, 12.515, 9.207], [-4.676, 8.76, 9.207], [-6.519, 10.846, 9.207], [-8.361, 12.932, 9.207], [0.0, 0.0, 9.207], [-0.142, 7.092, 9.207], [-1.984, 9.178, 9.207], [-3.826, 11.264, 9.207], [-5.668, 13.349, 9.207], [-10.912, 5.423, 9.207], [0.85, 2.503, 9.207], [0.709, 9.595, 9.207], [-1.134, 11.681, 9.207], [-6.377, 3.754, 9.207], [-8.219, 5.84, 9.207], [-10.062, 7.926, 9.207], [1.7, 5.006, 9.207], [-1.842, 2.086, 9.207], [-3.684, 4.172, 9.207], [-5.527, 6.258, 9.207], [-7.369, 8.343, 9.207], [-0.992, 4.589, 9.207], [-2.834, 6.675, 9.207], [-10.392, 9.456, 7.043], [1.37, 6.536, 7.043], [-5.857, 7.787, 7.043], [-7.7, 9.873, 7.043], [-9.542, 11.959, 7.043], [2.22, 9.039, 7.043], [-1.323, 6.118, 7.043], [-3.165, 8.204, 7.043], [-5.007, 10.29, 7.043], [-6.849, 12.376, 7.043], [-12.093, 4.45, 7.043], [-0.331, 1.53, 7.043], [-0.472, 8.621, 7.043], [-2.315, 10.707, 7.043], [-7.558, 2.781, 7.043], [-9.4, 4.867, 7.043], [-11.242, 6.953, 7.043], [0.52, 4.033, 7.043], [-3.023, 1.112, 7.043], [-4.865, 3.198, 7.043], [-6.708, 5.284, 7.043], [-8.55, 7.37, 7.043], [-2.173, 3.615, 7.043], [-4.015, 5.701, 7.043]]}}], "notes_on_the_results": {"notes": ["in the first cell, the atoms of the sheet's lowest plane lie from 1.69 to 2.37 Å over the contact's top plane, and the barriers are means over places that differ by up to 0.18 eV", "in the second cell, the atoms of the sheet's lowest plane lie from 1.71 to 2.43 Å over the contact's top plane, and the barriers are means over places that differ by up to 0.16 eV", "in the slab's own method the sheet's conduction edge lies at −0.20 eV from the Fermi level, so with 0.1 eV of smearing electrons enter that band and hold the Fermi level there; the electron barrier uses HSE06's edge with its spin–orbit shift, which lies at +0.37 eV from that one", "a bond in the sheet has changed by over 10%, so the barriers only say where the free sheet's edges would lie"]}, "run_times": ["starting structure from the learned potential PET-MAD, 2 runs (168 to 192 atoms): 255 to 280 s each on 16 vCPUs (AMD EPYC).", "r²SCAN+rVV10 relaxation in our DFT code, 3 runs (168 to 192 atoms): 812 to 4,420 s each on 60 vCPUs (AMD EPYC, Intel Xeon).", "r²SCAN+rVV10 single point in our DFT code, 2 runs (168 to 192 atoms): 293 to 448 s each on 60 vCPUs (AMD EPYC).", "r²SCAN+rVV10 single points on the whole and its two parts in our DFT code, 2 runs (168 to 192 atoms): 547 to 1,125 s each on 60 vCPUs (AMD EPYC, Intel Xeon)."]}